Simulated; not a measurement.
{"formula": "ReBrCl6", "space_group": "C2/c", "property": "band gap", "method": {"name": "HSE06, without phonons or spin–orbit coupling", "program": "dft", "known_error": "In our one test on a magnet of a 4d or 5d metal HSE06's gap was about 2 eV wider than the measured one, and in 44 magnetic insulators of 3d metals it missed by 0.7 eV on average."}, "notes": ["Whether the gap is direct is judged in the zone of the magnetic cell, which is twice as large as the crystal's primitive cell and folds its bands.", "Spin–orbit coupling, which is left out, may change this gap.", "The remaining notes are on the crystal's structure and ground state.", "The magnetic orders were compared without spin–orbit coupling, which is strong on Re, and can change which is lowest.", "r²SCAN+rVV10 can choose the wrong magnetic order, or give one to a crystal that really has none."], "caution": "The crystal's structure or ground state is in some doubt; see the notes after the results.", "values": {"band_gap_eV": 1.21, "gap_type": "indirect", "least_direct_gap_eV": 1.24, "band_gap_with_spin_orbit_eV": null}, "structure": {"cell": {"a": 12.561, "b": 6.776, "c": 10.534, "beta": 108.72}, "sites": [["Re", "4c", 0.25, 0.25, 0], ["Br", "4e", 0, 0.4627, 0.25], ["Cl", "8f", 0.0919, 0.063, 0.9155], ["Cl", "8f", 0.1386, 0.4575, 0.4698], ["Cl", "8f", 0.2382, 0.2163, 0.21]], "relaxed_in": "r²SCAN+rVV10", "starting_structure": "a calculated one from the Alexandria database"}, "ground_state": {"method": "r²SCAN+rVV10", "program": "dft", "energy_above_hull_meV_per_atom": 47, "band_gap_eV": 0.28, "band_gap_with_spin_orbit_eV": 0.3, "magnetic_order": "antiferromagnetic"}, "notes_on_the_results": {"notes": ["HSE06 with spin–orbit coupling isn't set up here for magnets. The change that the coupling makes in r²SCAN+rVV10 would leave a gap of 1.23 eV, but what it does to this partly filled shell there needn't hold in HSE06.", "The remaining notes are on the crystal's structure and ground state.", "In its magnetic order, a distortion shifts atoms by up to 0.01 Å, which is averaged out in the structure that is given."]}, "run_times": {"this_property": ["HSE06 single point with band energies (32 atoms, 8 k-points, bands at 6 k-points, spin-polarised): 3.2 min on 32 vCPUs (Intel Xeon)."]}}